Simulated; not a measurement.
{"formula": "ScPd2Ga2Sn", "space_group": "P-3m1", "property": "optical response and colour of a metal", "method": {"name": "r²SCAN", "program": "dft", "known_error": "In our tests on 21 metals, its reflectance near 633 nm missed the measured one by 4 percentage points in the median, but by 19 to 28 in copper, TiN and AuAl₂, and in an earlier test by 38 in VN."}, "notes": ["The spectrum is that of independent particles, without local fields or spin–orbit coupling. The free electrons' damping isn't calculated, but taken as 0.1 eV. The transitions between bands are smeared by 0.1 eV, and their lifetimes, which would smooth peaks and dips, are left out.", "A reflectance is a flat surface's at normal incidence, and the colour is that of its mirror reflection in daylight. They and ε are means over polarisations. The film is free-standing and has that mean ε, and the sunlight is AM1.5G. The sphere is far smaller than the wavelength, and a value for a range is a mean over photon energy. The dip is the lowest clear local minimum from 390 to 750 nm, and its place is only rough.", "The lowest plasmon is taken as the first energy at which ε₁ rises through zero with an ε₂ under 2, or under 5 if that zero is sharp. The strongest peak of energy loss can lie far higher. Over 8 eV ε₁ often grazes zero, so the plasmon can be many eV wide, and another zero could have counted. Its energy hasn't been tested against measurement.", "The remaining notes are on the crystal's structure and ground state.", "r²SCAN puts grey tin, the reference for Sn, about 0.1 eV per atom too far below white tin, the metal (against the real difference in Mehl et al., arXiv:2010.07168). So a metal's formation energy can be about 0.1 eV too high for each Sn atom, as our fit to measured intermetallics also finds, with a wide scatter. That changes its energy above the hull only where elemental Sn is a competing phase."], "values": {"unscreened_plasma_energy_of_free_electrons_eV": 5.59, "least_unscreened_plasma_energy_over_polarisations_eV": 5.14, "polarisation_of_plasmon_and_onset": "along c", "lowest_plasmon_eV": 12.6, "interband_onset_eV": null, "reflectance_percent": {"450 nm": 51, "550 nm": 60, "633 nm": 62, "650 nm": 63}, "permittivity_at_633_nm": {"ε1": -8.4, "ε2": 18}, "dip_in_reflectance": {"wavelength_nm": 390, "reflectance_percent": 41}, "interband_ε2": {"0.5 eV": 65, "0.75 eV": 43, "1 eV": 32, "1.25 eV": 31, "1.5 eV": 27, "2 eV": 17, "3 eV": 9.0, "5 eV": 9.9}, "plasmonic_quality_−ε1/ε2_at_633_nm": 0.47, "colour_CIELAB": {"L*": 82, "a*": -1, "b*": 9, "C*": 9}, "sunlight_absorbed_by_an_opaque_piece_percent": 35, "daylight_through_a_10_nm_film_percent": 28, "width_of_hyperbolic_range_eV": 0.0, "absorption_of_a_small_sphere_in_water_um2_per_um3": {"400 to 700 nm": 21, "700 to 1350 nm": 4.5}, "mean_interband_ε2_from_800_to_2500_nm": 38}, "structure": {"cell": {"a": 4.452, "c": 6.113}, "sites": [["Sc", "1a", 0, 0, 0], ["Pd", "2d", "1/3", "2/3", 0.2494], ["Ga", "2d", "1/3", "2/3", 0.7986], ["Sn", "1b", 0, 0, 0.5]], "relaxed_in": "r²SCAN", "starting_structure": "a calculated one from the Alexandria database"}, "ground_state": {"method": "r²SCAN", "program": "dft", "energy_above_hull_meV_per_atom": 117, "magnetic_order": "none"}, "notes_on_the_results": {"notes": ["The free electrons' plasma energy is 5.59 eV (5.1 across c and 6.4 along c). The plasmon is given for light polarised along c, where the crystal conducts best. That polarisation's ε₁ first rises through zero at 3.55 eV, but with an ε₂ of 9.1 that is too damped to count as a plasmon. The lowest zero that is sharp, or has little loss, is the plasmon at 12.60 eV.", "Up to 8 eV, the mean ε₂ of the transitions between bands has a local peak of 11 at 3.9 eV. For light polarised along c, the ε₂ of the transitions between bands is already over 1 at 0.3 eV, the lowest energy that is looked at, so no onset is given. A clear window, in which it stays under 1 just above the plasmon, is looked for only where the plasmon lies under 5 eV.", "At 633 nm, depending on the polarisation, it reflects 61% across c and 66% along c, a contrast of 5 points.", "The absorption of a small sphere of it in water has no strong, clear peak between 0.5 and 5 eV, but rises to 54 μm² per μm³ by 5 eV. The sphere's plasmon needs ε₁ near −3.5 and a small ε₂.", "From 3.02 eV to 3.55 eV, ε₁ is negative for one polarisation and positive for another, and that is the widest of several such stretches. But to count as hyperbolic it has to be larger in size than ε₂ in both, and no such range is 0.05 eV wide. Within that stretch it comes nearest at 3.14 eV, where ε is 1.1 + 9.9i across c and −0.97 + 8.9i along c."]}, "run_times": {"this_property": ["r²SCAN single point with independent-particle optics (6 atoms, 700 k-points, 92 bands, k·p interpolation between the k-points): 69 s on 4 vCPUs (Intel Xeon)."]}}